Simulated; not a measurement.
{"material": "amorphous Ge₃₀P₁₀Se₄₂Te₁₈", "nominal_atomic_percent": {"Ge": 30.0, "P": 10.0, "Se": 42.0, "Te": 18.0}, "how_its_cells_were_made": "A learned potential (a NEP) cooled 6 melts of about 100 atoms (starting temperature 1200 K) at 0.7 K/ps, under 0.3 GPa, and another, PET-MAD, annealed them. VASP, in r²SCAN+rVV10 without spin, then relaxed each glass's atoms and volume at 0 K. The melts were cooled under a load, which was chosen to bring six trial glasses near their measured densities. So fast a quench leaves more disorder than a real glass has, and the composition may really crystallise or unmix.", "cell": "Number 3 of 6. One cell's values scatter about the glass's.", "atoms_in_the_cell": {"Ge": 30, "P": 10, "Se": 42, "Te": 18}, "structure": {"method": "A learned potential's quench, last relaxed in r²SCAN+rVV10 by our DFT code.", "cubic_cell_side_angstrom": 14.39, "positions_angstrom": {"Ge": [[11.9, 9.88, 10.46], [14.03, 13.85, 4.22], [8.37, 6.95, 6.42], [10.74, 0.75, 9.05], [0.48, 12.73, 0.93], [3.49, 3.35, 11.84], [9.46, 1.89, 12.28], [8.44, 13.63, 6.32], [5.58, 0.57, 4.17], [7.17, 8.47, 13.9], [7.36, 14.26, 0.44], [11.97, 1.57, 2.33], [4.7, 5.49, 9.74], [12.74, 3.83, 5.11], [3.37, 12.47, 7.84], [9.71, 10.64, 13.39], [4.76, 1.83, 0.36], [8.47, 5.33, 12.35], [6.89, 10.22, 5.83], [0.02, 7.42, 3.94], [11.57, 8.81, 6.75], [4.64, 3.13, 7.17], [5.78, 4.88, 4.51], [0.47, 5.06, 8.75], [2.24, 8.87, 9.4], [6.49, 7.43, 3.08], [8.47, 9.58, 8.98], [0.11, 10.0, 13.17], [1.24, 1.79, 14.2], [11.05, 4.29, 10.04]], "P": [[3.66, 9.9, 12.38], [0.79, 11.97, 12.09], [6.7, 12.69, 3.39], [2.14, 13.98, 6.47], [2.32, 10.91, 10.91], [6.89, 12.26, 7.5], [7.06, 12.06, 1.27], [11.36, 3.75, 1.58], [12.8, 4.83, 2.86], [0.58, 4.72, 2.15]], "Se": [[5.34, 13.88, 7.62], [10.55, 6.6, 7.22], [11.09, 2.92, 8.09], [4.45, 8.73, 10.58], [2.18, 1.38, 12.06], [2.07, 8.65, 13.48], [5.64, 0.23, 13.2], [12.75, 5.87, 9.86], [6.93, 7.98, 8.09], [13.47, 10.81, 0.76], [10.44, 6.19, 13.36], [8.54, 11.91, 4.53], [10.67, 13.84, 7.06], [9.85, 8.62, 10.64], [1.26, 6.89, 1.93], [2.8, 1.25, 1.53], [1.5, 12.86, 3.05], [7.78, 3.24, 13.22], [13.04, 8.51, 12.1], [9.19, 11.34, 1.41], [4.42, 4.02, 13.96], [7.69, 1.22, 5.34], [4.82, 7.08, 4.72], [8.45, 8.2, 4.28], [6.59, 1.66, 1.97], [8.81, 5.09, 10.02], [10.22, 2.95, 3.42], [5.11, 2.95, 10.21], [7.28, 11.57, 9.66], [6.89, 5.21, 2.39], [0.02, 13.21, 6.52], [9.72, 10.41, 7.19], [8.71, 0.81, 10.28], [2.29, 12.49, 13.75], [13.14, 9.63, 8.48], [13.77, 0.29, 0.09], [4.23, 3.14, 4.55], [5.76, 8.92, 1.39], [11.51, 3.07, 12.04], [6.54, 6.69, 12.48], [3.63, 5.31, 7.5], [3.54, 12.66, 10.22]], "Te": [[0.01, 2.0, 3.77], [7.59, 4.49, 6.33], [3.36, 10.0, 7.15], [9.88, 0.11, 14.14], [12.94, 14.25, 10.11], [12.07, 10.49, 4.55], [7.12, 10.73, 12.62], [0.21, 4.18, 14.12], [11.84, 13.06, 3.13], [0.3, 9.8, 4.96], [11.99, 7.16, 3.05], [9.63, 8.13, 0.42], [2.41, 1.51, 8.18], [14.11, 2.45, 8.15], [0.54, 5.5, 5.59], [4.85, 11.25, 4.18], [11.45, 12.26, 11.47], [2.23, 5.46, 11.12]]}}, "density": {"method": "The volume that VASP's r²SCAN+rVV10 gave after the learned potential's quench.", "known_error": "It was about 4% under the measured density in 32 chalcogenide glasses and films.", "g_per_cm3": 4.51}, "thermal_conductivity": {"method": "Calculated by the harmonic theory of Allen and Feldman, in r²SCAN+rVV10 without spin, by our plane-wave PAW DFT code. That relaxed the cell's atoms again at its volume, to 0.003 eV/Å, and found its force constants by perturbation theory, at 300 eV and Γ. They were interpolated to 4×4×4 wavevectors, with the long-ranged forces of the Born charges. A mode's diffusivity sums its couplings to the others by the heat flux, and we gave that sum's delta function a Gaussian's standard deviation of 0.39 meV, which is four spacings of the lower half of the modes. The modes have Bose–Einstein statistics, and the structure is frozen at every temperature. Anharmonicity, the long free paths of sound waves, any electrons' heat and a film's interfaces are left out.", "known_error": "It usually reads low, and it failed its check on changes. For about 35 chalcogenide glasses and films at room temperature, it gave a median of about 0.75 of the measured value, and 0.6 to 1.15 for eight in ten. Most bulk selenides read about 0.7, as did Ge₂Sb₂Te₅, the best-measured film, while one laboratory's films and two Te-rich glasses mostly read high. It followed the changes among bulk Ge–Ga–Se glasses, but among like tellurides it did worse than assuming none. Other temperatures are unchecked, and many such glasses soften or crystallise below 600 K.", "at_300_k_w_per_m_k": 0.139, "along_x_y_and_z_at_300_k_w_per_m_k": [0.116, 0.148, 0.154], "by_temperature_w_per_m_k": {"100 K": 0.127, "150 K": 0.134, "200 K": 0.137, "250 K": 0.138, "300 K": 0.139, "400 K": 0.14, "500 K": 0.14, "600 K": 0.141}}, "dielectric_response": {"method": "Perturbation theory in r²SCAN+rVV10 by our DFT code, on one shifted k-point, with the ions' part from the harmonic modes at Γ. One soft mode can dominate that part in a cell.", "known_error": "These weren't checked against measurements, and defect levels in a quenched cell's gap can inflate them. In 99 chalcogenide cells the electronic constant was a median 6% above that of a method in VASP, and the static one 9%. In this cell, the program warned that the k-points may be too few for this response.", "electronic_dielectric_constant": 9.67, "static_dielectric_constant": 15.6, "mean_born_charges_e": {"Ge": 2.32, "P": 0.41, "Se": -1.46, "Te": -0.7}}, "run_times": ["r²SCAN+rVV10 relaxation, perturbation theory with a field and Allen–Feldman sums in our DFT code (100 atoms): 1,148 s on 16 vCPUs (AMD EPYC)."]}